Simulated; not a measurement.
{"formula": "BiGe2Te4", "space_group": "Cmcm", "property": "plasma frequency and Fermi velocity", "method": {"name": "r²SCAN+rVV10", "program": "The DFT code and BoltzTraP2 26.3.1", "known_error": "In our tests on 28 metals, its plasma frequencies missed the measured ones by 13% in the median and were mostly too high, most of all in the magnets Fe and FeSn, at 1.7 and 2.6 times the measured."}, "notes": ["BoltzTraP2 interpolated the bands from 648 irreducible k-points. The sums over the Fermi surface are at 300 K, without spin–orbit coupling. The plasma frequency is Drude's, unscreened. All electrons are taken to have one mean free path λ, which isn't calculated. Correlations that make electrons heavier are left out."], "structure": {"cell": {"a": 4.198, "b": 13.647, "c": 14.149}, "sites": [["Bi", "4c", 0, 0.0887, 0.25], ["Ge", "8f", 0, 0.3608, 0.0547], ["Te", "4a", 0, 0, 0], ["Te", "4c", 0, 0.4326, 0.25], ["Te", "8f", 0, 0.2699, 0.6224]], "relaxed_in": "r²SCAN+rVV10", "starting_structure": "a calculated one from the Alexandria database"}, "values": {"plasma_frequency_eV": 2.67, "rms_fermi_velocity_1e5_m_per_s": 3.72, "resistivity_times_mean_free_path_1e-16_ohm_m2": 27.8, "lowest_plasma_frequency_eV": 2.15, "highest_plasma_frequency_eV": 3.35, "resistivity_times_mean_free_path_along_best_axis_1e-16_ohm_m2": 18.1, "resistivity_times_mean_free_path_along_worst_axis_1e-16_ohm_m2": 42.4}, "ground_state": {"method": "r²SCAN+rVV10", "program": "dft", "energy_above_hull_meV_per_atom": 127, "magnetic_order": "none"}, "notes_on_the_results": {"notes": ["The plasma frequency is 3.35 eV along c, 2.34 along a and 2.15 along b, with a root mean square of 2.67. On their own k-mesh, these sums have 0.57 states per eV and atom at the Fermi level.", "The resistivity times λ is 18.1 × 10⁻¹⁶ Ω m² along c, 34.6 along a and 42.4 along b, with a harmonic mean of 27.8."]}, "run_times": {"this_property": ["r²SCAN+rVV10 single point with band energies, 7 runs (14 atoms, 180 k-points): from 16 s (bands at 50 k-points) to 55 s (bands at 648 k-points) on 16 vCPUs, summing to 4.2 min.", "BoltzTraP2, band interpolation and Boltzmann transport, 4 runs (14 atoms, 5 bands): from 3 s (50 irreducible k-points) to 4 s (648 irreducible k-points) on 4 vCPUs (AMD EPYC), summing to 14 s.", "Together these used 68 vCPU-minutes."]}}